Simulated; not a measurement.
{"formula": "CoSe2", "space_group": "Pa-3", "property": "magnetic moments under pressure", "method": {"name": "r²SCAN, from cells of slightly less and more volume with the shape and atoms relaxed, at 0 K", "program": "dft", "known_error": "In our tests of r²SCAN on three strongly magnetic metals, the net moment's fall with pressure was within 12% of the measured one in two of them, but three times too small in YFe₂, and in 29 crystals whose d ln m/d ln V was 1 or more, another meta-GGA found no magnetic order in half, and typically differed by a factor of two in the rest."}, "notes": ["The remaining notes are on the crystal's structure and ground state.", "A real form can lie above another if it is made at high pressure or temperature. DFT can also misrank two forms, as r²SCAN puts rutile above anatase, and hcp Co above bcc.", "Without a U, r²SCAN can turn an insulating sulfide or selenide with moments into a metal, as r²SCAN did GaV₄S₈ in our tests, though most such metals had no gap in HSE06 either.", "r²SCAN can give a metal moments that are too large, or that the real one lacks, and can choose the wrong order."], "caution": "The crystal's structure or ground state is in some doubt; see the notes after the results.", "values": {"log_moment_slope_with_log_volume": 1.19, "hydrostatic_bulk_modulus_GPa": 92.0}, "structure": {"cell": {"a": 5.886}, "sites": [["Co", "4a", 0, 0, 0], ["Se", "8c", 0.381, 0.381, 0.381]], "relaxed_in": "r²SCAN", "starting_structure": "a measured one from the Crystallography Open Database"}, "ground_state": {"method": "r²SCAN", "program": "dft", "energy_above_hull_meV_per_atom": 10, "magnetic_order": "ferromagnetic"}, "notes_on_the_results": {"notes": ["With 2% less and more volume (steps of 0.02 in ln V), and the shape and atoms relaxed, in the same magnetic order, the pressure changes by +1.88 and −1.80 GPa, which is a bulk modulus of 92.0 GPa.", "The integral of the spin density's size, which is 0.44 μB per atom, changes by −2.39% when squeezed and by +2.39% when stretched, so d ln m/d ln V is 1.19. The net moment changes by −0.001 and 0.000 μB per formula unit.", "The remaining notes are on the crystal's structure and ground state.", "The crystal lies 10 meV per atom above another structure of this formula, one from the Materials Project in space group Pnnm.", "The Co ions lie on a symmetry axis and, by a rough count from the net moment, may have their d level partly filled, and no run started from a Jahn–Teller distortion that alternates from ion to ion. So r²SCAN could have missed a gap that needs such a distortion, or an order of the orbitals or charges."]}, "run_times": {"this_property": ["r²SCAN relaxation in a fixed cell, 3 runs (12 atoms, 432 k-points, spin-polarised): from 19 s (2 steps) to 28 s (3 steps) on 16 vCPUs (AMD EPYC), summing to 69 s."]}}